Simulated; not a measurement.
{"formula": "NiAl2O4", "space_group": "Cm", "property": "Bader charges", "method": {"name": "r²SCAN+U (U = 2.4 eV on Ni), with Bader's analysis of the density", "program": "our DFT code", "known_error": "In our tests on over 100 crystals, our DFT code's and VASP's mean charges of an element differed by 0.01 e in the median, and by about 0.3 e at most, in perchlorates, where our DFT code's match a calculation with all the electrons."}, "notes": ["Sites are numbered by element in the order of the structure's list, and are given only where an element's atoms differ by 0.05 e or more.", "A Bader charge is not an oxidation state: in a salt it's usually smaller, and in an alloy it also counts how the atoms share the space.", "Our own script averages the atoms' charges, and gives any maximum of the density on a bond between two like atoms of a non-metal or metalloid to those atoms.", "The remaining notes are on the crystal's structure and ground state.", "In our tests on oxides of divalent Mn or Ni, the gap in r²SCAN with a U was mostly too narrow, by up to 1.8 eV.", "r²SCAN+U can choose the wrong magnetic order, or give one to a crystal that really has none."], "caution": "The crystal's structure or ground state is in some doubt; see the notes after the results.", "values": {"mean_charges_e": {"Ni": 1.31, "Al": 2.58, "O": -1.62}, "charges_of_unlike_sites_e": {"O1": -1.54, "O2": -1.66, "O3": -1.66, "O4": -1.65, "O5": -1.66, "O6": -1.66, "O7": -1.73, "O8": -1.66, "O9": -1.66, "O10": -1.64, "O11": -1.66, "O12": -1.66, "O13": -1.57, "O14": -1.53, "O15": -1.65, "O16": -1.57, "O17": -1.57, "O18": -1.57}, "mean_basin_volumes_Å3": {"Ni": 8.5, "Al": 3.4, "O": 12.5}}, "structure": {"cell": {"a": 9.883, "b": 5.718, "c": 13.87, "beta": 90.07}, "sites": [["Ni", "2a", 0, 0, 0], ["Ni", "2a", -0.0065, 0, 0.6253], ["Ni", "2a", 0.1637, 0, 0.1669], ["Ni", "2a", 0.3276, 0, 0.3339], ["Ni", "2a", 0.4939, 0, 0.4993], ["Ni", "2a", 0.835, 0, 0.834], ["Al", "2a", 0.3251, 0, 0.7067], ["Al", "2a", 0.3396, 0, 0.9584], ["Al", "2a", 0.6608, 0, 0.0443], ["Al", "2a", 0.6615, 0, 0.6629], ["Al", "2a", 0.6668, 0, 0.2879], ["Al", "2a", 0.9884, 0, 0.3786], ["Al", "4b", 0.084, 0.2479, 0.8348], ["Al", "4b", 0.2416, 0.2515, 0.499], ["Al", "4b", 0.414, 0.2499, 0.1673], ["O", "2a", 0.0134, 0, 0.7662], ["O", "2a", 0.1608, 0, 0.4247], ["O", "2a", 0.1695, 0, 0.9112], ["O", "2a", 0.3186, 0, 0.5777], ["O", "2a", 0.3397, 0, 0.0884], ["O", "2a", 0.4932, 0, 0.2432], ["O", "2a", 0.5063, 0, 0.7505], ["O", "2a", 0.6583, 0, 0.9119], ["O", "2a", 0.6669, 0, 0.4169], ["O", "2a", 0.807, 0, 0.5762], ["O", "2a", 0.8342, 0, 0.0891], ["O", "2a", 0.9882, 0, 0.2464], ["O", "4b", 0.0708, 0.2528, 0.0884], ["O", "4b", 0.0945, 0.2697, 0.5822], ["O", "4b", 0.2374, 0.2609, 0.7486], ["O", "4b", 0.257, 0.2524, 0.244], ["O", "4b", 0.3989, 0.2532, 0.4224], ["O", "4b", 0.4274, 0.2451, 0.912]], "relaxed_in": "r²SCAN+U (U = 2.4 eV on Ni)", "starting_structure": "a calculated one from the Materials Project"}, "ground_state": {"method": "r²SCAN+U", "program": "our DFT code", "energy_above_hull_meV_per_atom": 28, "magnetic_order": "antiferromagnetic"}, "notes_on_the_results": {"notes": ["The remaining notes are on the crystal's structure and ground state.", "The crystal lies 28 meV per atom above another structure of this formula, one from OQMD in space group P4_122."]}, "run_times": {"this_property": ["Our DFT code, r²SCAN+U single point with Bader charges (84 atoms, 60 k-points, spin-polarised): 20 min on 16 vCPUs (AMD EPYC)."]}}